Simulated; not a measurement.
{"formula": "Y2Fe3Ir2B4", "space_group": "Fmmm", "property": "relaxed structure and formation energy", "method": {"name": "r²SCAN", "program": "dft", "known_error": "On magnetic metals in our tests, it missed measured formation enthalpies by 0.08 eV per atom and volumes by 2% on average. Its competing phases and elements may have used any of our builds. Put on one zero, their energies agreed within 0.13 meV per atom in nine of ten, but about one magnetic run in fifty ended in another state."}, "notes": ["A learned potential took the relaxation's first steps, and DFT finished it. No distortion of lower symmetry was looked for, except any that an order of spins or orbitals brings, so the crystal may be unstable against one.", "The values with spin–orbit coupling rest on a further run, with no atom moved and the spins started along c. All the others leave it out.", "The hull is built from a list of measured and predicted phases of these elements, in the same method. Most of those were relaxed by a learned potential and then loosely by DFT, which in a few left the potential's cell as it was.", "In our tests the cohesive energies of 22 transition metals missed by 0.4 eV per atom on average, and a compound carries its elements' errors in proportion.", "A label such as Fe1 counts that element's sites, in the structure's order.", "Our list of phases has no other structure of this formula, so none was compared.", "r²SCAN puts the magnetic metals Cr, Fe and Co too low in energy beside many of their compounds, so one that has been made can seem unstable, most of all where that element is among its competing phases. In our tests, the formation energies of CoSb, Co₂P, Zr₂Co, HfCo₂, FeGe, FeSi and Cr₃Si lay about 0.1 to 0.2 eV per atom above measured ones, but those of Pt's alloys with Cr or Fe (CrPt₃, FePt, FePt₃ and Fe₃Pt) lay about as far below.", "r²SCAN can give a metal moments that are too large, or that the real one lacks, and can choose the wrong order."], "caution": "Some of these results are doubtful; see the notes after them.", "structure": {"cell": {"a": 5.378, "b": 9.117, "c": 11.092}, "sites": [["Y", "8i", 0, 0, 0.3535], ["Fe", "4a", 0, 0, 0], ["Fe", "8f", 0.25, 0.25, 0.25], ["Ir", "8e", 0.25, 0.25, 0], ["B", "16m", 0, 0.1592, 0.1398]], "relaxed_in": "r²SCAN", "before_relaxation": {"source": "a calculated one from the Open Quantum Materials Database", "space_group": "Fmmm", "cell": {"a": 5.357, "b": 9.189, "c": 11.125}, "sites": [["Y", "8i", 0, 0, 0.354], ["Fe", "4a", 0, 0, 0], ["Fe", "8f", 0.25, 0.25, 0.25], ["Ir", "8e", 0.25, 0.25, 0], ["B", "16m", 0, 0.1556, 0.1395]]}}, "values": {"formation_energy_eV_per_atom": -0.496, "energy_above_hull_meV_per_atom": 91, "cohesive_energy_eV_per_atom": 6.06, "band_gap_eV": 0.0, "states_at_fermi_level_per_eV_per_atom": 0.15, "unenhanced_sommerfeld_coefficient_mJ_per_K2_per_mol_of_atoms": 0.35, "density_g_per_cm3": 9.44, "volume_Å3_per_atom": 12.36, "magnetic_order": "antiferromagnetic", "kind_of_order_is_decided_in_this_method": true, "net_moment_μB_per_formula_unit": 0.0, "formation_energy_with_spin_orbit_eV_per_atom": -0.493, "band_gap_with_spin_orbit_eV": 0.0, "states_at_fermi_level_with_spin_orbit_per_eV_per_atom": 0.15, "dimensions_of_bonding": 3, "is_polar": false, "nearest_neighbours_Å": {"Fe–B": 2.0, "Ir–B": 2.21, "Y–B": 2.78}, "neighbours": {"Y": "8 B (2 at 2.78, 4 at 3.06 and 2 at 3.11 Å), 6 Fe (4 at 2.88 and 2 at 3.14 Å), 4 Ir at 3.11 Å and 3 Y (1 at 3.25 and 2 at 3.54 Å)", "Fe1": "4 B at 2.12 Å, 4 Ir at 2.65 Å and 4 Y at 3.14 Å", "Fe2": "4 B at 2.00 Å, 2 Fe at 2.69 Å, 2 Ir at 2.77 Å and 4 Y at 2.88 Å", "Ir": "4 B at 2.21 Å, 4 Fe (2 at 2.65 and 2 at 2.77 Å), 2 Ir at 2.69 Å and 4 Y at 3.11 Å", "B": "3 Fe (2 at 2.00 and 1 at 2.12 Å), 2 Ir at 2.21 Å and 4 Y (1 at 2.78, 2 at 3.06 and 1 at 3.11 Å)"}, "lowest_mixture_of_other_formulas": [{"formula": "YIrB2", "space_group": "Pnma", "share_of_atoms": 0.466, "formation_energy_eV_per_atom": -0.808, "structure_is_from": "our own calculations"}, {"formula": "Fe2B", "space_group": "I4/mcm", "share_of_atoms": 0.393, "formation_energy_eV_per_atom": -0.243, "structure_is_from": "the Materials Project"}, {"formula": "Y4Ir3", "space_group": "R-3m", "share_of_atoms": 0.076, "formation_energy_eV_per_atom": -0.859, "structure_is_from": "Alexandria"}, {"formula": "Y2FeIr3", "space_group": "R-3m", "share_of_atoms": 0.066, "formation_energy_eV_per_atom": -0.772, "structure_is_by_analogy": true}], "energy_above_that_mixture_meV_per_atom": 91}, "notes_on_the_results": {"notes": ["The states at the Fermi level are averaged over about 0.1 eV. Its bands overlap so little that this average may be what gives it most of them, so they and the Sommerfeld coefficient are only rough.", "The formation energy is relative to hcp Y (ferromagnetic in r²SCAN, unlike the real metal; the moments lower that metal by about 40 meV per Y atom), ferromagnetic bcc Fe, fcc Ir and α-rhombohedral B.", "It has no gap, as the valence and conduction bands overlap, by at least 0.19 eV.", "With spin–orbit coupling it has no gap, as the valence and conduction bands overlap by at least 0.21 eV. Without it there is none, as they overlap by at least 0.19 eV. The two overlaps come from different k-points, so a change in them needn't all be the coupling's."]}, "run_times": {"relaxation_and_ground_state": ["The learned potential PET-OMat, first guess at the structure, which DFT may not use (11 atoms): 9 s on 4 vCPUs (AMD EPYC).", "r²SCAN single point, 3 runs (11 atoms): from 11 s (360 k-points, light settings) to 18 s (288 k-points, spin-polarised, light settings) on 4 vCPUs (AMD EPYC), summing to 43 s.", "r²SCAN single point, 23 runs (spin-polarised): from 8 s (11 atoms, 7×7×7 k-mesh, light settings) to 84 s (22 atoms, 350 k-points) on 16 vCPUs (AMD EPYC), summing to 9.0 min.", "r²SCAN relaxation, 4 runs (spin-polarised): from 18 s (11 atoms, 7×7×7 k-mesh, 6 steps) to 72 s (22 atoms, 140 k-points, 7 steps) on 16 vCPUs (AMD EPYC), summing to 2.3 min.", "r²SCAN single point with band energies, 3 runs (22 atoms, 360 k-points, spin-polarised): from 32 s (bands at 18 k-points) to 55 s (bands at 148 k-points) on 16 vCPUs (AMD EPYC), summing to 2.0 min.", "r²SCAN single point with density of states (22 atoms, 108 k-points, 864-point k-mesh for the density of states, spin-polarised): 43 s on 16 vCPUs (AMD EPYC).", "r²SCAN+SOC single point with density of states (22 atoms, 108 k-points, 864-point k-mesh for the density of states): 1.9 min on 16 vCPUs (AMD EPYC).", "r²SCAN+SOC single point with band energies (22 atoms, 108 k-points, bands at 12 k-points): 46 s on 16 vCPUs (AMD EPYC).", "Together these used 4.5 vCPU-hours."]}}